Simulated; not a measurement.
{"formula": "Sr2YMoO6", "space_group": "P2_1/c", "property": "effective masses", "method": {"name": "r²SCAN+U without spin–orbit coupling or phonons, as the bare bands' conductivity masses, averaged over each edge's carriers at 300 K", "program": "The DFT code and BoltzTraP2 26.3.1"}, "notes": ["A carrier's mass is the harmonic mean over directions.", "The distance to the next band is the least at one k-point, among the states within 0.1 eV of the edge.", "A density-of-states mass is that of one band with both spins which would hold as many carriers.", "The moments are held in their order, which a real crystal may have lost at 300 K. Another order, even of nearly the same energy, can halve or double a heavy mass.", "These masses can depend strongly on the U, and with the same U two codes differed by a quarter in one of our tests. Real carriers in such a crystal may hop as small polarons, which are left out.", "Coordinates of k are in the reciprocal axes of the conventional cell.", "The remaining notes are on the crystal's structure and ground state.", "The gap in r²SCAN+U may be too narrow, but a U on Mo or W can also open a gap in a crystal that is really a metal.", "r²SCAN+U can choose the wrong magnetic order, or give one to a crystal that really has none.", "A U can give moments to a compound with one d electron that really has none, as it does the metal SrVO₃, and VO₂, whose ions really pair."], "caution": "Some of these results are doubtful; see the notes after them.", "values": {"electron_mass_mₑ": 1.1, "electron_masses_by_direction_mₑ": {"along b": 0.69, "along a": 0.77, "normal to the ab plane": 9.6}, "electron_density_of_states_mass_mₑ": 0.99, "effective_density_of_conduction_states_at_300_K_per_cm3": 2.5e+19, "conduction_bottom_at": "Γ", "distance_to_the_next_conduction_band_of_its_spin_eV": 0.0, "distance_to_the_conduction_bottom_of_the_other_spin_eV": 0.53, "hole_mass_mₑ": 3.7, "hole_masses_by_direction_mₑ": {"at 7° from the normal to the ab plane": 2.2, "along b": 3.5, "at 7° from a": 13}, "hole_density_of_states_mass_mₑ": 3.1, "effective_density_of_valence_states_at_300_K_per_cm3": 1.4e+20, "valence_top_at": "zone-boundary point k = (0.5, 0, 0)", "distance_to_the_next_valence_band_of_its_spin_eV": 0.0, "distance_to_the_valence_top_of_the_other_spin_eV": 1.85}, "structure": {"cell": {"a": 5.769, "b": 5.834, "c": 10.036, "beta": 124.49}, "sites": [["Sr", "4e", 0.2569, 0.0378, 0.7522], ["Y", "2a", 0, 0, 0], ["Mo", "2d", 0.5, 0, 0.5], ["O", "4e", 0.1888, 0.021, 0.2637], ["O", "4e", 0.2647, 0.6875, 0.035], ["O", "4e", 0.3481, 0.219, 0.0414]], "relaxed_in": "r²SCAN+U (U = 2.7 eV on Mo)", "starting_structure": "a calculated one from the Alexandria database"}, "ground_state": {"method": "r²SCAN+U", "program": "dft", "energy_above_hull_meV_per_atom": 0, "magnetic_order": "ferromagnetic"}, "notes_on_the_results": {"on_the_method": {"known_error": "We have no test on magnets or on bands as narrow as its holes', whose masses depend strongly on the functional and the U, and whose real carriers often hop as small polarons."}}, "run_times": {"this_property": ["r²SCAN+U single point with band energies, 5 runs (20 atoms, 192 k-points, spin-polarised): from 37 s (bands at 63 k-points) to 80 s (bands at 320 k-points) on 16 vCPUs (AMD EPYC), summing to 4.9 min.", "BoltzTraP2, band interpolation and Boltzmann transport (20 atoms, 4 bands, 573 irreducible k-points): 5 s on 4 vCPUs (Intel Xeon).", "Together these used 79 vCPU-minutes."]}}